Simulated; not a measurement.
{"formula": "Rb3La2PuSe6", "space_group": "C2/m", "property": "orbital make-up of the electronic states", "method": {"name": "r²SCAN+rVV10, with Löwdin's projections of the states", "program": "our DFT code", "known_error": "In our tests on 61 crystals, our DFT code and VASP agreed within 0.05 eV on a centre and 1 point on a share nine times in ten, but another choice of orbitals often changes a share by 10 to 60% of itself, and typically moves a centre by 0.1 eV, or by 0.3 for an early metal's d and 0.7 for a metal's p."}, "notes": ["Our DFT code projects the states on free atoms' orbitals, made orthogonal by Löwdin's method, and our own script averages over energy, so counts and shares are approximate.", "A shell's centre is the mean energy of the middle 80% of its filled states, over all its element's atoms, and its marks are the means around their 10% and 90% points. Its count includes its share of the bonds, so a formally empty shell has one too.", "Energies are from the valence-band top, and states are counted down to −12 eV, or −17 for Rb 4p, La 5d, Pu 6d and Se 4p. A shell may have gaps between its marks, so its centre is a mean and needn't be a level. Weight in a distant band can pull a mark far out, and the centre too.", "In reality the 5f states of Pu are much changed by spin–orbit coupling and by correlation, which are left out, so their figures are only a rough guide.", "The shares of the highest filled and the lowest empty state are means over any states that are degenerate with them. Those within 0.3 eV can differ, since a flatter band nearby can outweigh that state.", "The rest of the states lies in shells that aren't named, such as most elements' outer s, or in no orbital, as between the atoms. Most metals' empty p shells aren't projected on, so their neighbours' counts and shares take in part of that weight.", "The d shells of La and Pu are wide enough to take in part of the neighbours' states, so their weight in the filled states can be too high.", "The f shell of La is empty in the free atom, so its count is mixed in from other states, and its weight in the filled states depends much on the projection.", "These states are calculated without spin–orbit coupling, which would split Rb 4p and Se 4p.", "The remaining notes are on the crystal's structure and ground state.", "A partly filled 5f shell has several states in r²SCAN, and a calculation can end in one that is up to 0.1 eV per atom above the lowest, with another gap and another ranking of the magnetic orders.", "r²SCAN puts the filled 5f levels of plutonium too high and the empty ones too low, so the real gap may be much wider than r²SCAN's.", "With spin–orbit coupling a gap in r²SCAN+rVV10 is usually too narrow, so it needn't be nearer the real one than the gap without.", "r²SCAN+rVV10 can choose the wrong magnetic order, or give one to a crystal that really has none."], "caution": "The crystal's structure or ground state is in some doubt; see the notes after the results.", "structure": {"cell": {"a": 7.636, "b": 13.184, "c": 8.271, "beta": 107.92}, "sites": [["Rb", "2a", 0, 0, 0], ["Rb", "4g", 0, 0.3319, 0], ["La", "4h", 0, 0.1665, 0.5], ["Pu", "2d", 0, 0.5, 0.5], ["Se", "4i", 0.2407, 0, 0.7035], ["Se", "8j", 0.2312, 0.3367, 0.7028]], "relaxed_in": "r²SCAN+rVV10", "starting_structure": "a calculated one from the Alexandria database"}, "values": {"filled_shells": {"Rb 4p": {"electrons_per_atom": 6.0, "centre_eV": -11.12, "lower_mark_eV": -11.5, "upper_mark_eV": -10.9}, "La 5d": {"electrons_per_atom": 1.7, "centre_eV": null, "lower_mark_eV": null, "upper_mark_eV": -1.8}, "La 4f": {"electrons_per_atom": 0.2, "centre_eV": -1.61, "lower_mark_eV": -2.5, "upper_mark_eV": -1.0}, "Pu 6d": {"electrons_per_atom": 2.0, "centre_eV": null, "lower_mark_eV": null, "upper_mark_eV": -1.9}, "Pu 5f": {"electrons_per_atom": 5.3, "centre_eV": -0.58, "lower_mark_eV": -1.8, "upper_mark_eV": 0.0}, "Se 4p": {"electrons_per_atom": 4.8, "centre_eV": -2.11, "lower_mark_eV": -3.0, "upper_mark_eV": -1.4}}, "shares_within_0.3_eV_of_the_valence_band_top_percent": {"Pu 5f": 91, "Se 4p": 7, "La 5d": 1, "the rest": 1}, "shares_within_0.3_eV_of_the_conduction_band_bottom_percent": {"Pu 5f": 87, "Se 4p": 7, "La 5d": 3, "La 4f": 1, "the rest": 2}, "shares_of_the_highest_filled_state_percent": {"Pu 5f": 95, "Se 4p": 5}, "shares_of_the_lowest_empty_state_percent": {"Pu 5f": 89, "La 5d": 5, "Se 4p": 3, "the rest": 2}, "other_spins_edge_below_the_valence_band_top_eV": 1.06, "other_spins_edge_above_the_conduction_band_bottom_eV": 0.66, "top_and_bottom_have_opposite_spins": false}, "ground_state": {"method": "r²SCAN+rVV10", "program": "our DFT code", "energy_above_hull_meV_per_atom": 1, "magnetic_order": "ferromagnetic", "kind_of_order_is_decided_in_this_method": false}, "notes_on_the_results": {"notes": ["Part of La 5d lies far down, among the s bands, which pull its lower mark down to −11.0 eV, and can pull its centre too, which comes out at −3.15 eV, so neither is given as a value.", "Part of Pu 6d lies far down, among the s bands, which pull its lower mark down to −12.3 eV, and can pull its centre too, which comes out at −4.18 eV, so neither is given as a value.", "The highest energy at which Rb 4p holds most of the states is −10.73 eV, and the next band begins 7.10 eV above that.", "The remaining notes are on the crystal's structure and ground state.", "The ground state's moments on plutonium are the spins alone, without the orbital moments that spin–orbit coupling brings. The real moments on plutonium, and their order, may be quite different, or they may vanish.", "The magnetic order is undecided, since the lowest states are too close to rank with confidence."]}, "run_times": {"this_property": ["Our DFT code, r²SCAN+rVV10 single point with density of states (12 atoms, 100 k-points, 567-point k-mesh for the density of states, spin-polarised): 3.4 min on 16 vCPUs (Intel Xeon)."]}}